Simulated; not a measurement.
{"formula": "Pd6AuH3", "space_group": "P1", "property": "Bader charges", "method": {"name": "r²SCAN, with Bader's analysis of the density", "program": "our DFT code", "known_error": "In our tests on over 100 crystals, our DFT code's and VASP's mean charges of an element differed by 0.01 e in the median, and by about 0.3 e at most, in perchlorates, where our DFT code's match a calculation with all the electrons."}, "notes": ["Sites are numbered by element in the order of the structure's list, and are given only where an element's atoms differ by 0.05 e or more.", "A Bader charge is not an oxidation state: in a salt it's usually smaller, and in an alloy it also counts how the atoms share the space.", "Our own script averages the atoms' charges, and gives any maximum of the density on a bond between two like atoms of a non-metal or metalloid to those atoms.", "Electrons between the atoms, as in an electride, count as an atom's unless the density has a maximum there.", "The values leave out spin–orbit coupling."], "values": {"mean_charges_e": {"Pd": 0.07, "Au": -0.19, "H": -0.09}, "charges_of_unlike_sites_e": {"Pd1": 0.08, "Pd2": 0.02, "Pd3": 0.08, "Pd4": 0.08, "Pd5": 0.13, "Pd6": 0.07}, "mean_basin_volumes_Å3": {"Pd": 15.2, "Au": 18.2, "H": 2.7}}, "structure": {"cell": {"a": 4.993, "b": 4.938, "c": 5.006, "alpha": 99.54, "beta": 99.35, "gamma": 99.49}, "sites": [["Pd", "1a", 0, 0, 0], ["Pd", "1a", 0.124, 0.2618, 0.5577], ["Pd", "1a", 0.2887, 0.5539, 0.1534], ["Pd", "1a", 0.4076, 0.8514, 0.7077], ["Pd", "1a", 0.7054, 0.404, 0.8436], ["Pd", "1a", 0.8485, 0.6974, 0.4215], ["Au", "1a", 0.5634, 0.1255, 0.2806], ["H", "1a", 0.3597, 0.5124, 0.812], ["H", "1a", 0.7402, 0.7639, 0.7423], ["H", "1a", 0.9684, 0.661, 0.0984]], "relaxed_in": "r²SCAN", "starting_structure": "a calculated one from the Alexandria database"}, "ground_state": {"method": "r²SCAN", "program": "our DFT code", "energy_above_hull_meV_per_atom": 0, "magnetic_order": "none"}, "run_times": {"this_property": ["Our DFT code, r²SCAN single point with Bader charges (10 atoms, 840 k-points): 21 s on 16 vCPUs (AMD EPYC)."]}}